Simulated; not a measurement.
{"formula": "Y4BiSb2Se", "space_group": "P2/m", "property": "optical response and colour of a metal", "method": {"name": "r²SCAN+rVV10", "program": "dft", "known_error": "In our tests on 21 metals, its reflectance near 633 nm missed the measured one by 4 percentage points in the median, but by 19 to 28 in copper, TiN and AuAl₂, and in an earlier test by 38 in VN."}, "notes": ["The spectrum is that of independent particles, without local fields or spin–orbit coupling. The free electrons' damping isn't calculated, but taken as 0.1 eV. The transitions between bands are smeared by 0.1 eV, and their lifetimes, which would smooth peaks and dips, are left out.", "A reflectance is a flat surface's at normal incidence, and the colour is that of its mirror reflection in daylight. They and ε are means over polarisations. The film is free-standing and has that mean ε, and the sunlight is AM1.5G. The sphere is far smaller than the wavelength, and a value for a range is a mean over photon energy.", "The lowest plasmon is taken as the first energy at which ε₁ rises through zero with an ε₂ under 2, or under 5 if that zero is sharp. The strongest peak of energy loss can lie far higher."], "values": {"unscreened_plasma_energy_of_free_electrons_eV": 3.54, "polarisation_of_plasmon_and_onset": "none, as they are those of the mean ε", "lowest_plasmon_eV": 0.93, "interband_onset_eV": null, "width_of_clear_window_above_plasmon_eV": 0.0, "reflectance_percent": {"450 nm": 36, "550 nm": 37, "633 nm": 35, "650 nm": 34}, "permittivity_at_633_nm": {"ε1": 9.8, "ε2": 8.4}, "interband_ε2": {"0.5 eV": 2.3, "0.75 eV": 0.85, "1 eV": 2.1, "1.25 eV": 4.6, "1.5 eV": 6.2, "2 eV": 8.5, "3 eV": 10, "5 eV": 10}, "colour_CIELAB": {"L*": 67, "a*": -2, "b*": 0, "C*": 2}, "sunlight_absorbed_by_an_opaque_piece_percent": 63, "daylight_through_a_10_nm_film_percent": 39, "width_of_hyperbolic_range_eV": 0.0, "absorption_of_a_small_sphere_in_water_um2_per_um3": {"400 to 700 nm": 12, "700 to 1350 nm": 6.2}, "mean_interband_ε2_from_800_to_2500_nm": 3.1}, "structure": {"cell": {"a": 7.484, "b": 4.323, "c": 7.488, "beta": 109.52}, "sites": [["Y", "2m", 0.2486, 0, 0.7448], ["Y", "2n", 0.2516, 0.5, 0.2559], ["Bi", "1a", 0, 0, 0], ["Sb", "1e", 0.5, 0.5, 0], ["Sb", "1g", 0.5, 0, 0.5], ["Se", "1f", 0, 0.5, 0.5]], "relaxed_in": "r²SCAN+rVV10", "starting_structure": "a calculated one from the Alexandria database"}, "ground_state": {"method": "r²SCAN+rVV10", "program": "dft", "energy_above_hull_meV_per_atom": 13, "magnetic_order": "none"}, "notes_on_the_results": {"notes": ["With the transitions between bands, the lowest plasmon lies at 0.93 eV, where the mean ε₁ rises through zero and ε₂, with the free electrons' part, is 3.2. With such a loss a zero counts only if its width is under a fifth of its energy, and this one's width is 0.18 eV, which depends on the assumed damping.", "Up to 8 eV, the mean ε₂ of the transitions between bands has a local peak of 10 at 3.2 eV. It is already over 1 at 0.3 eV, the lowest energy that is looked at, so no onset is given. It is over 1 at the plasmon, so no clear window, in which it would stay under 1, opens there.", "Between 0.5 and 5 eV, a small sphere of it in water absorbs with its most prominent peak at 0.85 eV, where its cross-section for each volume is 29 μm² per μm³ and ε is −3.4 + 2.8i for the polarisation that absorbs most. By 5 eV that cross-section has risen further, to 46. The sphere's plasmon needs ε₁ near −3.5 and a small ε₂.", "From 5.03 eV to 5.18 eV, ε₁ is negative for one polarisation and positive for another. But to count as hyperbolic it has to be larger in size than ε₂ in both, and no such range is 0.05 eV wide. Within that stretch it comes nearest at 5.09 eV, where ε is −0.36 + 9.6i nearly perpendicular to the ab plane and 0.37 + 9.6i at 9° from a."]}, "run_times": {"this_property": ["r²SCAN+rVV10 single point with independent-particle optics (8 atoms, 250 k-points, 137 bands, k·p interpolation between the k-points): 37 s on 16 vCPUs (AMD EPYC)."]}}